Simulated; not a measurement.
{"formula": "BaSrGe", "space_group": "Pnma", "property": "Seebeck coefficient against doping and temperature", "of": {"carriers": "electrons"}, "method": {"name": "Boltzmann equation at a constant relaxation time, on HSE06's bands with spin–orbit coupling, as our own script fitted them to its levels and r²SCAN's", "program": "The DFT code and BoltzTraP2 26.3.1", "known_error": "In our tests on 16 doped crystals with gaps under 1 eV in r²SCAN, it missed 66 measured coefficients by 20 μV/K in the median, and nine in ten by under 70. Our checks add no k-points between the lines that a note describes, so a value can occasionally be off by several times what they show, above all where many bands cross near an edge, as in a supercell."}, "notes": ["The undoped values hang on the gap, and the coefficient above all on the assumption that electrons and holes have the same relaxation time. At 300 K they hold only for a perfect crystal, since a real one's defects can outnumber so few carriers.", "Each mass is that of one parabolic band with as many electrons and the same conductivity or Seebeck coefficient. Those are of the electrons alone, and count the undoped crystal's own among them.", "The values without an axis are for grains of all orientations side by side.", "While one sign of carrier conducts, the coefficient depends on how the relaxation time changes with energy, and not on its length. The second set of values has scattering in proportion to the density of states, which in doped crystals missed measurements by more, nearly always falling short, and sometimes had the wrong sign.", "Doping only moves the Fermi level in the static crystal's bands, which is crude at 10²¹ per cm³. Phonon drag and polarons are left out, and whether the crystal can be so doped or so heated isn't calculated."], "caution": "Some of these results are doubtful; see the notes after them.", "values": {"net_doping_per_cm3": [1e+18, 1e+19, 1e+20, 1e+21], "seebeck_coefficient_microvolt_per_K": {"300 K": [-308, -134, -43, null], "600 K": [-280, -218, -87, null], "900 K": [-112, -226, -134, null]}, "seebeck_coefficient_with_scattering_by_density_of_states_microvolt_per_K": {"300 K": [-254, -83, -5, null], "600 K": [-285, -152, -21, null], "900 K": [-182, -178, -46, null]}, "seebeck_coefficient_by_axis_microvolt_per_K": {"a": {"300 K": [-313, -138, -43, null], "600 K": [-305, -223, -89, null], "900 K": [-118, -235, -146, null]}, "b": {"300 K": [-305, -130, -41, null], "600 K": [-260, -213, -83, null], "900 K": [-90, -214, -127, null]}, "c": {"300 K": [-319, -144, -51, null], "600 K": [-348, -236, -99, null], "900 K": [-208, -264, -145, null]}}, "conductivity_over_relaxation_time_1e18_per_ohm_m_s": {"300 K": [0.14, 1.3, 8.0, null], "600 K": [0.16, 1.1, 7.5, null], "900 K": [0.57, 1.0, 6.6, null]}, "conductivity_over_relaxation_time_by_axis_1e18_per_ohm_m_s": {"a": {"300 K": [0.067, 0.62, 4.2, null], "600 K": [0.075, 0.53, 3.9, null], "900 K": [0.29, 0.53, 3.5, null]}, "b": {"300 K": [0.29, 2.6, 15, null], "600 K": [0.32, 2.1, 14, null], "900 K": [1.2, 2.1, 12, null]}, "c": {"300 K": [0.059, 0.56, 4.5, null], "600 K": [0.069, 0.51, 4.2, null], "900 K": [0.25, 0.52, 3.8, null]}}, "undoped_seebeck_coefficient_microvolt_per_K": {"300 K": -93, "600 K": -65, "900 K": -80}, "undoped_seebeck_coefficient_with_scattering_by_density_of_states_microvolt_per_K": {"300 K": -407, "600 K": -228, "900 K": -173}, "undoped_seebeck_coefficient_by_axis_microvolt_per_K": {"a": {"300 K": -260, "600 K": -116, "900 K": -84}, "b": {"300 K": -23, "600 K": -27, "900 K": -57}, "c": {"300 K": -375, "600 K": -225, "900 K": -184}}, "undoped_conductivity_over_relaxation_time_1e18_per_ohm_m_s": {"300 K": 0.0012, "600 K": 0.1, "900 K": 0.55}, "undoped_conductivity_over_relaxation_time_by_axis_1e18_per_ohm_m_s": {"a": {"300 K": 0.00049, "600 K": 0.045, "900 K": 0.28}, "b": {"300 K": 0.0028, "600 K": 0.22, "900 K": 1.1}, "c": {"300 K": 0.00039, "600 K": 0.038, "900 K": 0.24}}, "undoped_carriers_of_each_sign_per_cm3": {"300 K": 5000000000000000.0, "600 K": 5.4e+17, "900 K": 4.1e+18}, "fermi_level_above_the_conduction_band_bottom_eV": {"300 K": [-0.03, 0.05, 0.24, null], "600 K": [-0.11, 0.01, 0.22, null], "900 K": [-0.12, -0.04, 0.18, null]}, "conductivity_mass_in_electron_masses": {"300 K": [0.2, 0.22, 0.35, null], "600 K": [0.25, 0.27, 0.38, null], "900 K": [0.32, 0.33, 0.43, null]}, "seebeck_mass_in_electron_masses": {"300 K": [0.23, 0.24, 0.31, null], "600 K": [0.26, 0.27, 0.33, null], "900 K": [0.3, 0.31, 0.38, null]}, "highest_power_factor_over_relaxation_time_1e10_W_per_m_K2_s": {"300 K": 2.3, "600 K": 7.9, "900 K": 17}, "doping_at_that_power_factor_per_cm3": {"300 K": 9e+18, "600 K": 7e+20, "900 K": 9e+20}, "seebeck_coefficient_at_that_power_factor_microvolt_per_K": {"300 K": -143, "600 K": -56, "900 K": -79}, "with_a_coefficient_of_at_least_100_microvolt_per_K": {"highest_power_factor_over_relaxation_time_1e10_W_per_m_K2_s": {"600 K": 6.0, "900 K": 13}, "doping_at_that_power_factor_per_cm3": {"600 K": 4e+19, "900 K": 3e+20}, "seebeck_coefficient_at_that_power_factor_microvolt_per_K": {"600 K": -133, "900 K": -100}}, "gap_of_these_bands_eV": 0.36}, "structure": {"cell": {"a": 8.626, "b": 5.272, "c": 9.626}, "sites": [["Ba", "4c", 0.0257, 0.25, 0.1753], ["Sr", "4c", 0.1447, 0.25, 0.5796], ["Ge", "4c", 0.2671, 0.25, 0.8978]], "relaxed_in": "r²SCAN", "starting_structure": "a calculated one from the Open Quantum Materials Database"}, "ground_state": {"method": "r²SCAN", "program": "dft", "energy_above_hull_meV_per_atom": 0, "magnetic_order": "none"}, "notes_on_the_results": {"notes": ["The bands are r²SCAN's, corrected by a fit to HSE06's own levels at 36 k-points. Near the edges the fit misses a point that is left out of it by about 7 meV, on average.", "The bands have a gap of 0.36 eV, against a gap of 0.19 eV in r²SCAN with spin–orbit coupling. HSE06 was made self-consistent on a thin k-mesh, which can widen a narrow gap by about 0.05 eV.", "Within 0.3 eV of their bottom, the conduction bands have minima at Γ (one valley).", "The sums count the calculated bands' states within 1.2 eV of the band edges, with BoltzTraP2's limit on the Fermi function's argument (fd._FD_XMAX) set to 60. For the second set, our script finds the mean squared velocity at each energy in bins of 0.005 meV, on up to eight randomly shifted k-meshes.", "BoltzTraP2 interpolated the bands from 344 k-points that symmetry leaves distinct, and misses further points near the edges by about 1 meV. The crystal's lattice planes lie up to 9.6 Å apart, so each k-point near a band edge was put on a line of 12 across the zone, at right angles to those planes. As a check, the sums were repeated with lines of half as many, and with a Fourier series that is smoother from one line to the next, each time with other random shifts. That changes the given tables of Seebeck coefficients and conductivities by 3% or less, with a coefficient's size taken as at least 86 μV/K and at most 500.", "The undoped crystal's own electrons and holes change the coefficient by 10 μV/K or more up to 10¹⁸ per cm³ at 600 K and up to 10¹⁹ at 900 K, and the second set's often at heavier doping and lower temperature too. Those values hang on the gap, and on giving electrons and holes the same relaxation time.", "A null Seebeck coefficient at one doping is where the Fermi level would lie over 0.5 eV beyond the gap, which wasn't calculated.", "The highest power factor is sought among the dopings of 10¹⁷ to 10²¹ per cm³ that give the coefficient the carriers' own sign, and leave the Fermi level within 0.5 eV of the gap. At 600 and 900 K it is still rising at one of those limits. At 600 and 900 K its coefficient is under 100 μV/K in size, so the carriers' own conduction of heat would leave a poor thermoelectric.", "The remaining notes are on the crystal's structure and ground state.", "Learned potentials relaxed some other structures of this formula and put them higher, and DFT didn't calculate them, so one may still be lower.", "In r²SCAN, a gap as narrow as this crystal's is often half the real one, or less."]}, "run_times": {"this_property": ["r²SCAN+SOC single point with band energies, 8 runs (12 atoms, 54 k-points): from 20 s (bands at 6 k-points) to 59 s (bands at 20 k-points) on 16 vCPUs (Intel Xeon), summing to 4.6 min.", "Gaussian-process model of a hybrid's correction to the bands, 3 runs: 1 s each on 4 vCPUs (AMD EPYC), summing to 3 s.", "HSE06+SOC single point with band energies, 2 runs (12 atoms, 8 k-points, light settings): 3.2 min (bands at 18 k-points) and 3.7 min (bands at 12 k-points) on 16 vCPUs (Intel Xeon).", "r²SCAN+SOC single point with band energies, 3 runs (12 atoms, 54 k-points, bands at 84 k-points): 1.8 to 6.3 min each on 16 vCPUs (Intel Xeon), summing to 11 min.", "BoltzTraP2, band interpolation and Boltzmann transport, 3 runs (12 atoms, 14 bands): from 12 s (344 irreducible k-points) to 13 s (248 irreducible k-points) on 4 vCPUs (AMD EPYC), summing to 38 s.", "BoltzTraP2, band interpolation and search for valleys (12 atoms, 14 bands, 98 irreducible k-points): 4 s on 4 vCPUs (AMD EPYC).", "Together these used 6.1 vCPU-hours."]}}